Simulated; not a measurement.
{"formula": "Te", "space_group": "P6_3mc", "property": "band gap", "method": {"name": "HSE06, without phonons or spin–orbit coupling, but for the values that name the coupling", "program": "dft", "known_error": "In our tests on 27 semiconductors to which it gave under 1 eV, HSE06 missed the measured gap by 0.2 eV on average."}, "notes": ["The change that spin–orbit coupling makes to the gap is from HSE06 made self-consistent with it.", "The gap with the coupling is the one to compare with measurement.", "In our tests on 16 gaps under 4 eV, HSE06 with the coupling was 0.2 eV narrower than measured on average, and it can be 1 eV narrower in an ionic crystal.", "The remaining notes are on the crystal's structure and ground state.", "The ground state's two gaps alone don't show whether spin–orbit coupling has inverted the bands."], "caution": "Some of these results are doubtful; see the notes after them.", "structure": {"cell": {"a": 4.197, "c": 13.209}, "sites": [["Te", "2a", 0, 0, 0], ["Te", "2b", "1/3", "2/3", 0.1393], ["Te", "2b", "1/3", "2/3", 0.7782]], "relaxed_in": "r²SCAN+rVV10", "starting_structure": "a calculated one from the Open Quantum Materials Database"}, "values": {"band_gap_eV": 0.37, "gap_type": "direct", "valence_top_at": "Γ", "conduction_bottom_at": "Γ", "least_direct_gap_eV": 0.37, "band_gap_with_spin_orbit_eV": 0.19, "gap_type_with_spin_orbit": "indirect, but nearly direct", "least_direct_gap_with_spin_orbit_eV": 0.21}, "measured": ["Measured on Te (hexagonal, P3121): band gap 0.32 eV (electrical conductivity).", "Measured on Te (P3121): band gap 0.33 eV (298 K).", "Measured on Te (P3221): band gap 0.33 eV.", "Measured on Te (P3121): band gap 0.34 eV (crystalline Te).", "Measured on Te (P3121): band gap 0.34 eV (300 K)."], "ground_state": {"method": "r²SCAN+rVV10", "program": "dft", "energy_above_hull_meV_per_atom": 82, "band_gap_eV": 0.25, "band_gap_with_spin_orbit_eV": 0.17, "magnetic_order": "none"}, "notes_on_the_results": {"notes": ["In so narrow a gap the coupling may have inverted the bands, which this calculation doesn't check.", "The remaining notes are on the crystal's structure and ground state.", "The crystal lies 82 meV per atom above another structure of this formula, a measured one (COD 9008580) in space group P3_221, whose strongest bonds, judged by their lengths, form chains."]}, "run_times": {"this_property": ["HSE06 single point with band energies, 3 runs (6 atoms, 98 k-points): from 36 s (bands at 5 k-points) to 51 s (bands at 3 k-points) on 16 vCPUs (AMD EPYC), summing to 2.1 min.", "HSE06+SOC single point with band energies, 7 runs (6 atoms, 98 k-points): from 4.2 min (bands at 1 k-point) to 8.9 min (bands at 14 k-points) on 32 vCPUs (Intel Xeon), summing to 49 min.", "Together these used 27 vCPU-hours."]}}